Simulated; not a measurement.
{"formula": "Hf5Sn3Ge", "space_group": "P6_3/mcm", "property": "electric field gradients and quadrupole couplings", "method": {"name": "r²SCAN", "program": "dft", "known_error": "In our tests on 74 crystals, 83 quadrupole couplings of various elements lay typically 10% from the measured ones, and within 25% four times in five, though small ones can be far off."}, "notes": ["The gradients are for atoms at rest. Vzz is the tensor's principal value of largest size. A coupling is the size of eQVzz/h, for the isotope's tabulated quadrupole moment Q (Stone, IAEA, INDC(NDS)-0833, 2021). A site's number counts its element's sites in the structure's order.", "Spin–orbit coupling is left out, which can move the gradients at and beside Hf and Sn. In our tests it moved some heavy elements' by next to nothing, and Bi's in Bi₂Se₃ by over half."], "caution": "Some of these results are doubtful; see the notes after them.", "structure": {"cell": {"a": 8.602, "c": 5.813}, "sites": [["Hf", "4d", "1/3", "2/3", 0], ["Hf", "6g", 0.264, 0, 0.25], ["Sn", "6g", 0.6063, 0, 0.25], ["Ge", "2b", 0, 0, 0]], "relaxed_in": "r²SCAN", "starting_structure": "a guess, made by putting other elements into another crystal's structure, and relaxing or resizing it with learned potentials"}, "values": {"sites": {"Hf1": {"Vzz_1e21_V_per_m2": -7.18, "asymmetry": 0.0, "isotope": "177Hf", "quadrupole_coupling_size_MHz": 585, "highest_NQR_line_MHz": 125}, "Hf2": {"Vzz_1e21_V_per_m2": -5.76, "asymmetry": 0.29, "isotope": "177Hf", "quadrupole_coupling_size_MHz": 469, "highest_NQR_line_MHz": 99.7}, "Sn": {"Vzz_1e21_V_per_m2": -8.31, "asymmetry": 0.89}, "Ge": {"Vzz_1e21_V_per_m2": 11.6, "asymmetry": 0.0, "Vzz_axis": "along c (towards a neighbouring Ge)", "isotope": "73Ge", "quadrupole_coupling_size_MHz": 54.7, "highest_NQR_line_MHz": 9.12}}}, "ground_state": {"method": "r²SCAN", "program": "dft", "energy_above_hull_meV_per_atom": 0, "magnetic_order": "none"}, "notes_on_the_results": {"notes": ["By Löwdin's projections, Ge's p orbital along the axis of Vzz holds 0.88 electrons, and the two across it 1.08 each on average. These counts move charge from anions to cations, so they compare only between sites with like neighbours, and to about 0.03 electron. In our tests such counts followed large changes of a gradient, but not always those of about 10%.", "At Hf1, Hf2 and Sn, a coarser mesh of k-points may change the gradient by up to a quarter, or by 0.04 × 10²¹ V/m² where it is small.", "Where the asymmetry is near 1, Vzz's sign and axis say little."]}, "run_times": {"this_property": ["r²SCAN single point with electric field gradients, 2 runs (18 atoms): 30 s (324 k-points) and 46 s (704 k-points) on 16 vCPUs (Intel Xeon).", "r²SCAN single point (18 atoms, 324 k-points): 54 s on 16 vCPUs (Intel Xeon).", "Together these used 35 vCPU-minutes."]}}